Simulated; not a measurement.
{"formula": "Y2MnGa6", "space_group": "Fm-3m", "property": "magnetic moments under pressure", "method": {"name": "r²SCAN, from cells of slightly less and more volume with the shape and atoms relaxed, at 0 K", "program": "dft", "known_error": "In our tests of r²SCAN on three strongly magnetic metals, the net moment's fall with pressure was within 12% of the measured one in two of them, but three times too small in YFe₂, and in 29 crystals whose d ln m/d ln V was 1 or more, another meta-GGA found no magnetic order in half, and typically differed by a factor of two in the rest."}, "notes": ["The remaining notes are on the crystal's structure and ground state.", "r²SCAN can give a metal moments that are too large, or that the real one lacks, and can choose the wrong order."], "structure": {"cell": {"a": 8.722}, "sites": [["Y", "8c", 0.25, 0.25, 0.25], ["Mn", "4a", 0, 0, 0], ["Ga", "24e", 0.2834, 0, 0]], "relaxed_in": "r²SCAN", "starting_structure": "a calculated one from the Alexandria database"}, "values": {"log_moment_slope_with_log_volume": 1.12, "hydrostatic_bulk_modulus_GPa": 82.6}, "ground_state": {"method": "r²SCAN", "program": "dft", "energy_above_hull_meV_per_atom": 0, "magnetic_order": "ferromagnetic"}, "notes_on_the_results": {"notes": ["With 2% less and more volume (steps of 0.02 in ln V), and the shape and atoms relaxed, in the same magnetic order, the pressure changes by +1.73 and −1.58 GPa, which is a bulk modulus of 82.6 GPa.", "The integral of the spin density's size, which is 0.45 μB per atom, changes by −2.26% when squeezed and by +2.23% when stretched, so d ln m/d ln V is 1.12. The net moment changes by −0.039 and +0.037 μB per formula unit."]}, "run_times": {"this_property": ["r²SCAN relaxation in a fixed cell, 3 runs (9 atoms, 8×8×8 k-mesh, spin-polarised, 3 steps): 10 to 15 s each on 16 vCPUs (Intel Xeon), summing to 36 s."]}}